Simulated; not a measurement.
{"formula": "C7H12N6", "space_group": "P-1", "property": "spin–orbit splittings at the band edges", "method": {"name": "r²SCAN with spin–orbit coupling", "program": "dft", "known_error": "In our tests on 11 semiconductors with no atom heavier than tellurium, r²SCAN's split-off energies were typically 5% under the measured ones (in Carrier and Wei, arXiv:cond-mat/0403409), while its gaps are usually too narrow, and its spin splittings have had only one test against measurement (Sakano et al., arXiv:1205.3005)."}, "notes": ["The bands, and so the gap, were made self-consistent with spin–orbit coupling, with no atom moved.", "The crystal has an inversion, which with time reversal keeps every level twofold, so no band's spins are split.", "Coordinates of k are in the reciprocal axes of the conventional cell.", "The remaining notes are on the crystal's structure and ground state.", "In a crystal of molecules, the gap in r²SCAN+rVV10 was typically 35 to 45% narrower than by G₀W₀ in our tests."], "values": {"r²SCAN_gap_without_the_coupling_eV": 2.65, "r²SCAN_gap_with_the_coupling_eV": 2.65, "valence_top_at": "zone-boundary point k = (0, 0.5, 0)", "conduction_bottom_at": "Γ", "valence_spin_splitting_meV": 0, "valence_spin_splitting_coefficient_α_eV_Å": 0, "conduction_spin_splitting_meV": 0, "conduction_spin_splitting_coefficient_α_eV_Å": 0}, "structure": {"cell": {"a": 6.787, "b": 7.487, "c": 8.459, "alpha": 66.14, "beta": 86.87, "gamma": 87.77}, "sites": [["C", "2i", 0.0301, 0.2789, 0.3346], ["C", "2i", 0.0756, 0.2124, 0.5101], ["C", "2i", 0.1518, 0.6227, 0.7074], ["C", "2i", 0.1533, 0.2423, 0.2018], ["C", "2i", 0.2188, 0.6627, 0.4297], ["C", "2i", 0.2575, 0.0971, 0.5854], ["C", "2i", 0.3737, 0.2422, 0.1994], ["H", "2i", 0.0932, 0.1833, 0.8634], ["H", "2i", 0.1963, 0.5683, 0.8404], ["H", "2i", 0.2041, 0.64, 0.1138], ["H", "2i", 0.2234, 1.0018, 0.7203], ["H", "2i", 0.2691, 0.855, 0.0931], ["H", "2i", 0.3124, 0.009, 0.5163], ["H", "2i", 0.3102, 0.2213, 0.9363], ["H", "2i", 0.3756, 0.1947, 0.5816], ["H", "2i", 0.4337, 0.3414, 0.0726], ["H", "2i", 0.4299, 0.2856, 0.2958], ["H", "2i", 0.4351, 0.0978, 0.2179], ["H", "2i", 0.4775, 0.5616, 0.3513], ["N", "2i", 0.0475, 0.7559, 0.3747], ["N", "2i", 0.0613, 0.2096, 0.0865], ["N", "2i", 0.1727, 0.1631, 0.9683], ["N", "2i", 0.2771, 0.5925, 0.5946], ["N", "2i", 0.3169, 0.7124, 0.1353], ["N", "2i", 0.3489, 0.6398, 0.3125]], "relaxed_in": "r²SCAN+rVV10", "starting_structure": "a measured one from the Crystallography Open Database"}, "ground_state": {"method": "r²SCAN+rVV10", "program": "dft", "energy_above_hull_meV_per_atom": 202, "magnetic_order": "none"}, "notes_on_the_results": {"notes": ["Without the coupling, neither edge is a threefold level that lies clear of the other bands, so no split-off energy is given.", "The remaining notes are on the crystal's structure and ground state.", "Its volume ends 8% smaller than in the measured structure from which it began. The calculation leaves out thermal and zero-point expansion."]}, "run_times": {"this_property": ["r²SCAN single point, 2 runs (50 atoms): 7 s (30 k-points) and 16 s (120 k-points) on 16 vCPUs (AMD EPYC).", "r²SCAN single point with band energies, 3 runs (50 atoms, 30 k-points): from 9 s (bands at 30 k-points) to 17 s (bands at 105 k-points) on 16 vCPUs (AMD EPYC), summing to 35 s.", "r²SCAN+SOC single point with band energies (50 atoms, 30 k-points, with a search for the band edges over many further k-points): 19 s on 16 vCPUs (AMD EPYC).", "Together these used 21 vCPU-minutes."]}}